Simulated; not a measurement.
{"formula": "Cs2In4O7", "space_group": "P-31m", "property": "Bader charges", "method": {"name": "r²SCAN, with Bader's analysis of the density", "program": "our DFT code", "known_error": "In our tests on over 100 crystals, our DFT code's and VASP's mean charges of an element differed by 0.01 e in the median, and by about 0.3 e at most, in perchlorates, where our DFT code's match a calculation with all the electrons."}, "notes": ["Sites are numbered by element in the order of the structure's list, and are given only where an element's atoms differ by 0.05 e or more.", "A Bader charge is not an oxidation state: in a salt it's usually smaller, and in an alloy it also counts how the atoms share the space.", "Our own script averages the atoms' charges, and gives any maximum of the density on a bond between two like atoms of a non-metal or metalloid to those atoms.", "The remaining notes are on the crystal's structure and ground state.", "The gap of an oxide of Zn, Cd, In or tetravalent Sn in r²SCAN is often half the real one."], "values": {"mean_charges_e": {"Cs": 0.82, "In": 1.88, "O": -1.31}, "charges_of_unlike_sites_e": {"In1": 1.95, "In2": 1.81, "O1": -1.37, "O2": -1.3}, "mean_basin_volumes_Å3": {"Cs": 28.1, "In": 13.2, "O": 14.7}}, "structure": {"cell": {"a": 5.729, "c": 7.468}, "sites": [["Cs", "2c", "1/3", "2/3", 0], ["In", "2d", "1/3", "2/3", 0.5], ["In", "2e", 0, 0, 0.2764], ["O", "1a", 0, 0, 0], ["O", "6k", 0.353, 0, 0.3413]], "relaxed_in": "r²SCAN", "starting_structure": "a calculated one, made by putting other elements into a structure from the Materials Project or the Crystallography Open Database and relaxing it with the learned potential PET-OMat"}, "ground_state": {"method": "r²SCAN", "program": "our DFT code", "energy_above_hull_meV_per_atom": 21, "magnetic_order": "none"}, "run_times": {"this_property": ["Our DFT code, r²SCAN single point with Bader charges (13 atoms, 245 k-points): 19 s on 4 vCPUs (Intel Xeon)."]}}